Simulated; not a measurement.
{"formula": "Ag2AlBSe4", "space_group": "I-4", "property": "point defect", "of": {"defect": "N on Se's site"}, "method": {"name": "r²SCAN supercell at one k-point, searched from several starting structures in PBEsol, corrected for its size, and set against HSE06's band edges", "program": "VASP 6.6.1, with our DFT code for the band edges and the permittivity, and pydefect 0.10.1 for the correction", "known_error": "Twenty-four acceptors' levels were 0.26 eV from measured ones on average, and mostly too deep; formation energies were 0.5 eV off for Schottky and Frenkel pairs, nearly all in halides, and a like calculation of neutral oxygen vacancies was 0.8 eV off."}, "notes": ["Charges from +1 to −1 were calculated, in a supercell of 48 atoms whose images lie 10.6 Å apart. There, at one mean-value k-point, away from Γ, VASP relaxed eight defect structures with PBEsol, and then, with r²SCAN, the best at each charge that the defect held. A relaxation stops, often at its first step in the second functional, once it is predicted to gain under 4 meV more in the first or 8 meV in the second, and that gain is counted. One that runs out of steps may have up to 50 meV left. The size correction (after Kumagai and Oba) uses a static permittivity of 8.7 to 9.8 by axis.", "Only the nearest neighbours are listed, so longer bonds may be left out.", "The remaining notes are on the crystal's structure and ground state.", "r²SCAN puts Cu's and Ag's filled d levels too high, so such a compound's gap is typically 0.6 to 1.1 eV too narrow, and can close."], "caution": "Some of these results are doubtful; see the notes after them.", "values": {"stable_charges": null, "transition_levels": null, "formation_energy_with_fermi_level_at_valence_band_top_eV": null, "formation_energy_with_fermi_level_in_mid_gap_eV": null}, "structure": {"cell": {"a": 5.87, "c": 10.145}, "sites": [["Ag", "2a", 0, 0, 0], ["Ag", "2c", 0, 0.5, 0.25], ["Al", "2b", 0, 0, 0.5], ["B", "2d", 0, 0.5, 0.75], ["Se", "8g", 0.191, 0.2773, 0.635]], "relaxed_in": "r²SCAN", "starting_structure": "a calculated one from the Alexandria database"}, "ground_state": {"method": "r²SCAN", "program": "our DFT code", "energy_above_hull_meV_per_atom": 37, "magnetic_order": "none"}, "notes_on_the_results": {"notes": ["The band edges are HSE06's, by our DFT code, 2.4 eV apart. Aligned by the mean electrostatic potential, HSE06's valence-band top lies 0.41 eV below r²SCAN's, and its conduction-band bottom 0.17 eV above r²SCAN's, whose gap is 1.78 eV with the supercell's settings. Unless it is said below, a deep level stays put while those edges move, so its depth changes by that edge's shift.", "The defect's levels aren't settled, since at a charge of +1 the whole cell rearranged. Started from the same rearrangement, the perfect supercell gains nothing that matters in PBEsol, so the rearrangement is the defect's own, and reaches too far for this cell.", "The study goes on without counting those runs of the defect, so none of the numbers below is settled. That leaves no calculated state at a charge of +1, though one there may be stable. It may lie far lower, so any formation energy below may be far too high, and any charge beyond those that were calculated is a guess. As the Fermi level rises through the gap, the defect's charge goes from 0 to −1. (0/−1) is shallow: no deeper state of its hole was found, and a hydrogen-like model with a calculated band mass of 0.82 free-electron masses binds it by roughly 0.12 eV.", "At a charge of −1, it has 1 B at 1.41 Å, 1 Al at 1.83 Å and 2 Ag at 2.30 to 2.38 Å, where Se had 1 B at 2.08 Å, 1 Al at 2.40 Å and 2 Ag at 2.62 to 2.70 Å, and lies 0.4 Å off the site.", "Formation energy, not settled: 2.85 eV with the Fermi level in mid-gap (3.91 eV at the valence-band top and 1.67 eV at the conduction-band bottom), under the conditions of growth that favour the defect most, with chemical potentials, counted from the elements at 0 K, of −2.39 eV for N and −0.11 eV for Se, in equilibrium with solid BSe from our own calculations and solid BN from the Materials Project. These energies put the crystal 37 meV per atom above its competing phases of other formulas, so it is taken as level with them, which narrows the chemical potentials' range or fixes them.", "At a charge of +1 at least one starting structure didn't settle, or rearranged the whole cell, and is left out.", "These further numbers aren't settled. A state at a charge of +1 isn't counted, since the whole cell rearranged. If it is counted, then by r²SCAN's own states, at +1 and −1, the uncounted state at a charge of +1 misses being stable by 0.62 eV."]}, "run_times": {"this_property": ["Our DFT code, r²SCAN single point (8 atoms, 4×4×4 k-mesh): 5 s on 4 vCPUs (AMD EPYC 9R45).", "Our DFT code, HSE06 single point with band energies (8 atoms, 4×4×4 k-mesh, bands at 1 k-point): 47 s on 16 vCPUs (AMD EPYC).", "Our DFT code, r²SCAN single point with band energies (8 atoms, 5×5×5 k-mesh, bands at 4 k-points): 10 s on 4 vCPUs (AMD EPYC).", "Our DFT code, r²SCAN DFPT Γ-point phonons, permittivity and Born charges with their ground state (8 atoms, 5×5×5 k-mesh, further k-points of its own for the field's response): 48 s on 16 vCPUs (AMD EPYC).", "pydefect, finite-size charge corrections, 8 runs: 2 to 3 s each on 4 vCPUs (AMD EPYC), summing to 20 s.", "Its runs, timed or not, include those on the perfect crystal, and any on an element, but not those behind its hull of competing phases."]}}